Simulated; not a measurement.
{"series": "A radical breaks one of a surface atom's bonds (the etchant: X; the surface: Si(100)-(2×1), with one X on each dimer atom; the site: 1; the bond: to *SiX (a dimer bond); the atom's end groups: X; the atom's bonds to the solid: 3; the atom that the radical attacks: the reacting one; the dopant: P)", "what_changes": "the halogen X", "about": "These values are gathered from the members' own records, and the series may have further members that aren't given here. A pair of members is compared in the methods that have both. The methods disagree on it if two put it in opposite orders, each by more than any stated margin, and it's otherwise too close to tell if one is within that margin. Signs are counted likewise. A percentage is null where the mean size is within the margin. Agreement between methods doesn't show that they're right.", "quantities": [{"quantity": "the reaction energy, in eV", "methods_and_checks": ["Plane-wave PAW DFT on slabs in the DFT code, with no zero-point terms. A learned potential proposed the structures, r²SCAN+rVV10 converged them, and any other method is a single point on those. For five abstractions of H from silanes and germane by H or Br atoms in the gas, whose measured activation energies are 0.03 to 0.22 eV, r²SCAN+rVV10 and HSE06-D3(BJ) gave no barrier, and CCSD(T) on r²SCAN+rVV10's paths was 67% too low, so all missed our mark. The highest step of one atom's removal didn't predict the measured activation energies of eight whole etches of Si and SiO₂, and missed our mark. Three of those, all by halogens or their atoms, had a stage for which no path to a stable product was found, and the other five were off by 0.8 eV on average (about 80%). RPBE has no dispersion term, so can put a state that dispersion binds, as it does a large adsorbed molecule, far too high. The methods' agreement is therefore also counted without it."], "members": [{"member": "F", "note": "Its own record lists a doubt. In its product Si52 has turned inside out.", "r²SCAN+rVV10": -4.31, "HSE06-D3(BJ)": -4.07, "rev-vdW-DF2": -4.52, "RPBE": -3.99}, {"member": "Cl", "note": "Its own record lists a doubt. A search for the etchant's first reaction there has a record of its own. It ends as Si49–Cl81–Si52, with the radical bridging the two atoms whose bond has parted.", "r²SCAN+rVV10": -1.29, "HSE06-D3(BJ)": -1.17, "rev-vdW-DF2": -1.33, "RPBE": -0.4}], "agreement": {"margin": 0.03, "all methods but RPBE": {"on_each_member's_sign": {"agree": 2, "disagree": 0}, "on_each_pair's_order": {"agree": 1, "disagree": 0}}, "all methods": {"on_each_member's_sign": {"agree": 2, "disagree": 0}, "on_each_pair's_order": {"agree": 1, "disagree": 0}}, "HSE06-D3(BJ) against r²SCAN+rVV10": {"on_each_member's_sign": {"agree": 2, "disagree": 0}, "on_each_pair's_order": {"agree": 1, "disagree": 0}, "mean_difference": 0.18, "mean_absolute_difference_as_percent_of_the_mean_size": 6.4, "mean_absolute_difference_in_changes_between_members_as_percent_of_their_mean_size": 4.0}, "rev-vdW-DF2 against r²SCAN+rVV10": {"on_each_member's_sign": {"agree": 2, "disagree": 0}, "on_each_pair's_order": {"agree": 1, "disagree": 0}, "mean_difference": -0.125, "mean_absolute_difference_as_percent_of_the_mean_size": 4.5, "mean_absolute_difference_in_changes_between_members_as_percent_of_their_mean_size": 5.6}, "RPBE against r²SCAN+rVV10": {"on_each_member's_sign": {"agree": 2, "disagree": 0}, "on_each_pair's_order": {"agree": 1, "disagree": 0}, "mean_difference": 0.605, "mean_absolute_difference_as_percent_of_the_mean_size": 21.6, "mean_absolute_difference_in_changes_between_members_as_percent_of_their_mean_size": 18.9}}}]}